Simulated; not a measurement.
{"formula": "Ca3SiO", "space_group": "Imma", "property": "barrier to an ion's migration", "of": {"ion": "Ca", "charge": 2, "mechanism": "interstitial", "path": "the easiest"}, "method": {"name": "HSE06 in a supercell, on paths from nudged elastic bands in the learned potential PET-MAD", "program": "The DFT code, with UPET 0.3.1 and ASE 3.30 for the paths", "known_error": "In our tests on 21 barriers of charged defects in insulators, nearly all of them vacancies, HSE06 missed the measured one by 0.16 eV on average and was too low in 17, where r²SCAN missed by 0.13 eV."}, "notes": ["The barrier is the least energy, above the lowest form of one isolated interstitial, at which the hops that were found join into an endless path. The energy to make the interstitial, its binding to other defects, and zero-point motion are left out.", "The potential's own values, the hops' lengths and the size corrections come from structures that the learned potential PET-MAD relaxed and DFT didn't. The potential was trained on r²SCAN, and has no notion of charge.", "Each energy has its own size correction, for the strain between the defect and its periodic copies, which the potential finds in a cell of 320 atoms.", "HSE06 samples the supercell's whole zone with a mesh of 4 k-points.", "An element's sites are numbered in the order in which the structure lists them.", "Fixed settings of the search for hops, unless a run says otherwise: BFGS relaxes the defect's forms to 0.015 eV/Å or for 150 steps, whichever comes first. A band starts with 5 to 9 images between its ends, and has springs of 1 eV/Å² and the improved tangent. FIRE moves it to 0.3 eV/Å or for 25 steps, and then, with its top image climbing and looser limits for the others, to 0.04 eV/Å or for 80 steps. A band that passes a resting place is split there. A top image that hasn't settled is then moved on its own, by BFGS. A hop is given up if its ends relax to other places, if over 0.12 eV/Å is left on its top image, or if an atom jumps over 2.2 Å between images. In a larger cell BFGS relaxes each form and saddle to 0.01 eV/Å or for 110 steps, with a saddle kept from moving along its band. Any band still running 120 minutes into the search is stopped, and so is any relaxation at 180 minutes.", "Fixed settings of DFT's correction of a hop: it takes up to 10 quasi-Newton steps, which start from the potential's force constants and move no atom over 0.2 Å. They end once the next is predicted to change the energy by under 0.02 eV, or 0.06 after the last that is allowed, and that change is added. A saddle whose first forces reach 0.15 eV/Å (rms) is also tested by a step off it, if any step is left. HSE06 takes its own such steps after the semilocal functional's, from that one's geometry and force constants wherever it has settled the cell.", "The remaining notes are on the crystal's structure and ground state.", "A measured crystal that otherwise matches it is reported with a distortion to a lower symmetry, which the calculated one lacks."], "caution": "Some of these results are doubtful; see the notes after them.", "structure": {"cell": {"a": 6.636, "b": 9.387, "c": 6.659}, "sites": [["Ca", "4e", 0, 0.25, 0.0361], ["Ca", "8g", 0.25, 0.5184, 0.25], ["Si", "4e", 0, 0.25, 0.501], ["O", "4a", 0, 0, 0]], "relaxed_in": "r²SCAN", "starting_structure": "a calculated one from the Materials Project"}, "values": {"barrier_eV": 0.25, "path_crosses_the_crystal": "along c", "hops_calculated_in_DFT": [{"between": "form B and form B", "atoms_move_by_Å": [1.62, 1.29, 1.1], "saddle_above_the_lowest_form_eV": 0.25}, {"between": "form A and form C", "atoms_move_by_Å": [1.52, 1.45, 1.12], "saddle_above_the_lowest_form_eV": 0.3}, {"between": "form A and form C", "atoms_move_by_Å": [1.52, 1.45, 1.12], "saddle_above_the_lowest_form_eV": 0.31}], "energy_above_the_lowest_form_eV": {"form B": 0.0, "form A": 0.03, "form C": 0.04}, "neighbours_of_the_ion_that_moves_farthest": {"at_the_limiting_saddle": "1 O at 2.32 Å and 2 Si at 2.73 Å", "nearest_other_atom_there": "Ca at 2.71 Å", "nearest_O_there_had_they_not_moved": "2.54 Å"}, "size_correction_in_the_barrier_eV": 0.0, "by_the_learned_potential_alone": {"barrier_eV": 0.22, "energies_along_the_limiting_hop_without_size_correction_eV": [0.05, 0.11, 0.21, 0.25, 0.22, 0.11, 0.05], "limiting_hop_bows_by_Å": 0.0}}, "ground_state": {"method": "r²SCAN", "program": "dft", "energy_above_hull_meV_per_atom": 0, "magnetic_order": "none"}, "notes_on_the_results": {"notes": ["The supercell has 80 atoms and repeats every 13.3 Å, with the crystal's lattice held. The interstitial is made by adding Ca²⁺, against a uniform background charge, so no polaron goes with it. The lattice is r²SCAN's, and HSE06's own could give another barrier. The potential has no notion of charge, so its own energies may be those of another charge.", "In PET-MAD the perfect supercell is slightly unstable: relaxed from small random shifts, its atoms end up to 0.18 Å from their sites, and its energy falls by 1.1 meV per atom, or 0.09 eV in all. The hops are those of the distorted supercell, with one of each kind standing for the rest.", "As the potential relaxes it, without DFT, the interstitial can rest in several forms. Form A is a pair of Ca atoms 2.57 Å apart, in place of one on a site of Ca1. Form B, which is 0.02 eV higher, is a pair of Ca atoms 2.39 Å apart, in place of one on a site of Ca2. Form C, which is 0.05 eV higher, is a pair of Ca atoms 2.57 Å apart, in place of one on a site of Ca2.", "For comparison, r²SCAN by the DFT code puts the limiting saddle 0.26 eV above the same form of the interstitial, with the same correction for the cell's size, where HSE06 has 0.25. The semilocal functional's forces were already small for the interstitial, which it left as the potential had relaxed it.", "On the interstitial as the potential had relaxed it, HSE06 found forces of 0.05 eV/Å (rms), and took 1 step, which moved atoms by up to 0.04 Å. On the saddle as r²SCAN had relaxed it, HSE06 found forces of 0.03 eV/Å (rms), so small that the gain from relaxing was only estimated.", "HSE06's barrier was sought only for the easiest path. In the semilocal functional, the easiest path takes 0.26 eV, and joining hops into one network in all three directions takes 0.30 eV, by a calculation that rests partly on structures which only the potential relaxed.", "In the supercell the potential has 0.25 eV for the saddle that limits its own easiest path, and on the same structures, with no atom moved, a second potential, PET-OMat, has 0.26 eV.", "The search follows a limited number of forms and hops, and can miss a lower path. Of 17 candidate hops, 9 were followed to a saddle, and 3 of those proved to be several hops in a row.", "The remaining notes are on the crystal's structure and ground state.", "In r²SCAN, a gap as narrow as this crystal's is often half the real one, or less."]}, "run_times": {"this_property": ["HSE06 single point (10 atoms, 48 k-points): 10 s on 16 vCPUs (AMD EPYC).", "HSE06 single point, 8 runs (81 atoms, 4 k-points, charged cell): 41 to 65 s each on 32 vCPUs (AMD EPYC), summing to 7.2 min.", "r²SCAN single point (10 atoms, 48 k-points): 4 s on 4 vCPUs (AMD EPYC).", "r²SCAN single point, 10 runs (81 atoms, 4 k-points, charged cell): 17 to 23 s each on 16 vCPUs (AMD EPYC), summing to 3.1 min.", "The learned potential PET-MAD, relaxations and nudged elastic bands for an interstitial's hops (81 atoms, at least 9 paths, minima and saddles relaxed again with 321 atoms): 9.8 min on 16 vCPUs (Intel Xeon).", "The learned potential PET-MAD, finite-difference Hessian to precondition DFT's steps, 6 runs (81 atoms): 59 to 83 s each on 4 vCPUs (AMD EPYC), summing to 7.5 min.", "Together these used 7.8 vCPU-hours."]}}